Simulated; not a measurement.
{"formula": "Ta4Mo", "space_group": "I4/m", "property": "relaxed structure and formation energy", "method": {"name": "r²SCAN", "program": "dft", "known_error": "On alloys and other crystals with few anions or none in our tests, it missed measured formation enthalpies by 0.05 eV per atom and volumes by 1.5% on average. Its competing phases and elements may have used one too. Put on one zero, their energies agreed within 0.13 meV per atom in nine of ten, but about one magnetic run in fifty ended in another state."}, "notes": ["A learned potential took the relaxation's first steps, and DFT finished it. No distortion of lower symmetry was looked for, except any that an order of spins or orbitals brings, so the crystal may be unstable against one.", "The values with spin–orbit coupling rest on a further run, with no atom moved. All the others leave it out.", "The hull is built from a list of measured and predicted phases of these elements, in the same method. Most of those were relaxed by a learned potential and then loosely by DFT, which in a few left the potential's cell as it was.", "In our tests the cohesive energies of 22 transition metals missed by 0.4 eV per atom on average, and a compound carries its elements' errors in proportion.", "The states at the Fermi level are averaged over about 0.1 eV.", "The formation energy is relative to bcc Ta and bcc Mo.", "Our list of phases has no other structure of this formula, so none was compared."], "structure": {"cell": {"a": 7.354, "c": 3.241}, "sites": [["Ta", "8h", 0.2094, 0.4081, 0], ["Mo", "2a", 0, 0, 0]], "relaxed_in": "r²SCAN", "before_relaxation": {"source": "a calculated one from the Alexandria database", "space_group": "I4/m", "cell": {"a": 7.384, "c": 3.25}, "sites": [["Ta", "8h", 0.2083, 0.4073, 0], ["Mo", "2a", 0, 0, 0]]}}, "values": {"formation_energy_eV_per_atom": -0.101, "energy_above_hull_meV_per_atom": 0, "cohesive_energy_eV_per_atom": 7.59, "band_gap_eV": 0.0, "states_at_fermi_level_per_eV_per_atom": 1.02, "unenhanced_sommerfeld_coefficient_mJ_per_K2_per_mol_of_atoms": 2.41, "density_g_per_cm3": 15.53, "volume_Å3_per_atom": 17.53, "magnetic_order": "none", "formation_energy_with_spin_orbit_eV_per_atom": -0.106, "band_gap_with_spin_orbit_eV": 0.0, "states_at_fermi_level_with_spin_orbit_per_eV_per_atom": 1.04, "dimensions_of_bonding": 3, "is_polar": false, "nearest_neighbours_Å": {"Ta–Mo": 2.77}, "neighbours": {"Ta": "3 Mo (2 at 2.77 and 1 at 3.37 Å) and 11 Ta at 2.88 to 3.36 Å", "Mo": "12 Ta (8 at 2.77 and 4 at 3.37 Å) and 2 Mo at 3.24 Å"}, "lowest_mixture_of_other_formulas": [{"formula": "Ta5Mo2", "space_group": "C2/m", "share_of_atoms": 0.7, "formation_energy_eV_per_atom": -0.141, "structure_is_from": "Alexandria"}, {"formula": "Ta", "space_group": "P-42_1m", "share_of_atoms": 0.3, "formation_energy_eV_per_atom": -0.01, "lies_below_the_elements_reference": true, "structure_is_from": "the Materials Project"}], "energy_above_that_mixture_meV_per_atom": 0}, "notes_on_the_results": {"notes": ["The relaxed crystal is itself among the listed phases, one from Alexandria.", "No lower state came from starting with parallel or opposed spins."]}, "run_times": {"relaxation_and_ground_state": ["The learned potential PET-MAD, first guess at the structure, which DFT may not use (5 atoms): 11 s on 4 vCPUs (AMD EPYC).", "r²SCAN single point, 16 runs: from 6 s (5 atoms, 384 k-points, light settings) to 21 s (5 atoms, 375 k-points, spin-polarised, light settings) on 4 vCPUs (AMD EPYC), summing to 3.3 min.", "r²SCAN single point, 2 runs (10 atoms, 192 k-points, spin-polarised, light settings): 6 to 13 s each on 16 vCPUs (AMD EPYC).", "r²SCAN relaxation (5 atoms, 648 k-points, 6 steps): 6 s on 16 vCPUs (AMD EPYC).", "r²SCAN single point with band energies (5 atoms, 648 k-points, bands at 317 k-points): 14 s on 4 vCPUs (AMD EPYC).", "r²SCAN single point with density of states (5 atoms, 192 k-points, 1,536-point k-mesh for the density of states): 9 s on 4 vCPUs (AMD EPYC).", "r²SCAN+SOC single point with density of states (5 atoms, 192 k-points, 1,536-point k-mesh for the density of states): 8 s on 16 vCPUs (AMD EPYC).", "Together these used 24 vCPU-minutes."]}}